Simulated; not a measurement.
{"formula": "YSc2Zn3", "space_group": "P4/mmm", "property": "orbital make-up of the electronic states", "method": {"name": "r²SCAN, with Löwdin's projections of the states", "program": "our DFT code", "known_error": "In our tests on 61 crystals, our DFT code and VASP agreed within 0.05 eV on a centre and 1 point on a share nine times in ten, but another choice of orbitals often changes a share by 10 to 60% of itself, and typically moves a centre by 0.1 eV, or by 0.3 for an early metal's d and 0.7 for a metal's p."}, "notes": ["Our DFT code projects the states on free atoms' orbitals, made orthogonal by Löwdin's method, and our own script averages over energy, so counts and shares are approximate.", "A shell's centre is the mean energy of the middle 80% of its filled states, over all its element's atoms, and its marks are the means around their 10% and 90% points. Its count includes its share of the bonds, so a formally empty shell has one too.", "In our tests against measurement (in arXiv:1505.05245 and arXiv:2007.11150), r²SCAN put the d states of Zn and Cd 1.6 to 3.2 eV too high.", "Energies are from the Fermi level, and states are counted down to −17 eV. A shell may have gaps between its marks, so its centre is a mean and needn't be a level. Weight in a distant band can pull a mark far out, and the centre too.", "Densities of states are of both spins, and are converged to about 5%, except beside narrow peaks and in dips. Those at the Fermi level are averaged over about 0.1 eV, so beside a steep edge they take in its tail.", "The rest of the states lies in shells that aren't named, such as most elements' outer s, or in no orbital, as between the atoms. Most metals' empty p shells aren't projected on, so their neighbours' counts and shares take in part of that weight.", "The d shells of Y and Sc are wide enough to take in part of the neighbours' states, so their weight in the filled states and at the Fermi level can be too high."], "values": {"filled_shells": {"Y 4d": {"electrons_per_atom": 2.6, "centre_eV": -1.79, "lower_mark_eV": -4.8, "upper_mark_eV": -0.3}, "Sc 3d": {"electrons_per_atom": 2.1, "centre_eV": -1.54, "lower_mark_eV": -4.6, "upper_mark_eV": -0.2}, "Zn 3d": {"electrons_per_atom": 9.9, "centre_eV": -7.22, "lower_mark_eV": -7.4, "upper_mark_eV": -7.1}}, "states_at_the_fermi_level_per_eV_per_atom": 0.84, "mean_states_per_eV_per_atom_in_ranges_from_the_fermi_level": {"−1.5 to 0 eV": 0.68, "−0.3 to 0 eV": 0.71, "0 to 0.3 eV": 0.91, "0 to 1.5 eV": 0.79}, "shares_at_the_fermi_level_percent": {"Sc 3d": 52, "Y 4d": 27, "Zn 3d": 1, "the rest": 19}, "states_at_the_fermi_level_per_eV_per_atom_of_its_element": {"Y 4d": 1.35, "Sc 3d": 1.32, "Zn 3d": 0.022}}, "structure": {"cell": {"a": 3.408, "c": 10.23}, "sites": [["Y", "1a", 0, 0, 0], ["Sc", "2g", 0, 0, 0.341], ["Zn", "1d", 0.5, 0.5, 0.5], ["Zn", "2h", 0.5, 0.5, 0.1876]], "relaxed_in": "r²SCAN", "starting_structure": "a calculated one from the Alexandria database"}, "ground_state": {"method": "r²SCAN", "program": "our DFT code", "energy_above_hull_meV_per_atom": 10, "magnetic_order": "none"}, "notes_on_the_results": {"notes": ["Within 1.5 eV of the Fermi level the density of states, per eV and atom and averaged over about 0.1 eV, is highest (1.32) at the upper end of that range. Within 1.5 eV of the Fermi level it is lowest (0.23) at +0.75 eV."]}, "run_times": {"this_property": ["Our DFT code, r²SCAN single point with density of states (6 atoms, 400 k-points, 2,527-point k-mesh for the density of states): 28 s on 4 vCPUs (AMD EPYC)."]}}